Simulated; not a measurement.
{"formula": "RbK2Cu3Sb2", "space_group": "R-3m", "property": "electric field gradients and quadrupole couplings", "method": {"name": "r²SCAN+rVV10", "program": "dft", "known_error": "In our tests on 74 crystals, 83 quadrupole couplings of various elements lay typically 10% from the measured ones, and within 25% four times in five, though small ones can be far off."}, "notes": ["The gradients are for atoms at rest. Vzz is the tensor's principal value of largest size. A coupling is the size of eQVzz/h, for the isotope's tabulated quadrupole moment Q (Stone, IAEA, INDC(NDS)-0833, 2021).", "Spin–orbit coupling is left out, which can move the gradients at and beside Sb. In our tests it moved some heavy elements' by next to nothing, and Bi's in Bi₂Se₃ by over half.", "The remaining notes are on the crystal's structure and ground state.", "The gap in r²SCAN+rVV10 is typically 20 to 30% too narrow, by our tests."], "values": {"sites": {"Rb": {"Vzz_1e21_V_per_m2": -1.41, "asymmetry": 0.0, "isotope": "87Rb", "quadrupole_coupling_size_MHz": 4.55, "highest_NQR_line_MHz": 2.28}, "K": {"Vzz_1e21_V_per_m2": 1.73, "asymmetry": 0.0, "isotope": "39K", "quadrupole_coupling_size_MHz": 2.52, "highest_NQR_line_MHz": 1.26}, "Cu": {"Vzz_1e21_V_per_m2": -7.78, "asymmetry": 0.15, "Vzz_axis": "towards a neighbouring Sb", "isotope": "63Cu", "quadrupole_coupling_size_MHz": 41.4, "highest_NQR_line_MHz": 20.8}, "Sb": {"Vzz_1e21_V_per_m2": 1.58, "asymmetry": 0.0, "isotope": "121Sb", "quadrupole_coupling_size_MHz": 20.7, "highest_NQR_line_MHz": 6.21}}}, "structure": {"cell": {"a": 5.981, "c": 21.735}, "sites": [["Rb", "3a", 0, 0, 0], ["K", "6c", 0, 0, 0.4157], ["Cu", "9d", 0.5, 0, 0.5], ["Sb", "6c", 0, 0, 0.2505]], "relaxed_in": "r²SCAN+rVV10", "starting_structure": "a guess, made by putting other elements into a known structure and scaling its cell"}, "ground_state": {"method": "r²SCAN+rVV10", "program": "dft", "energy_above_hull_meV_per_atom": 77, "magnetic_order": "none"}, "notes_on_the_results": {"notes": ["Among the atoms of Cu, Vzz lies along 3 different directions.", "By Löwdin's projections, Cu's d orbitals hold 9.85 electrons, and dxy + dx²−y² − (dxz + dyz)/2 − dz² is +0.09, with z along the axis of Vzz. These counts move charge from anions to cations, so they compare only between sites with like neighbours, and to about 0.03 electron. A positive imbalance makes Vzz more positive, but uneven p orbitals, which aren't counted, often outweigh it."]}, "run_times": {"this_property": ["r²SCAN+rVV10 single point with electric field gradients (8 atoms, 196 k-points): 28 s on 4 vCPUs (Intel Xeon).", "r²SCAN+rVV10 single point (8 atoms, 196 k-points): 38 s on 4 vCPUs (Intel Xeon).", "Together these used 4.4 vCPU-minutes."]}}